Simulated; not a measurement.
{"formula": "W3MoTe6Se2", "space_group": "P3m1", "property": "refractive index and optical absorption", "method": {"name": "r²SCAN+rVV10 by independent particles, moved to HSE06's gap, without excitons, local fields, phonons or spin–orbit coupling", "program": "dft", "known_error": "In our test on PbTe, whose gap spin–orbit coupling nearly closes, this method falsely made it a solar cell of 28% efficiency."}, "notes": ["Local fields would lower the index and the absorption most for light polarised perpendicular to its layers. In our tests on four layered semiconductors, that index less the one within the layers was 0.2 to 0.6 too high, so a large birefringence may be half the real one, and a small one many times too small or of the wrong sign. If p, d or f levels of W and Te form a band edge, spin–orbit coupling mixes them, which can brighten a weak or forbidden transition, though not one that parity forbids, and can shrink the spread between polarisations.", "The remaining notes are on the crystal's structure and ground state.", "The ground state's two gaps alone don't show whether spin–orbit coupling has inverted the bands.", "With spin–orbit coupling a gap in r²SCAN+rVV10 is usually too narrow, unless the bands are inverted, so it needn't be nearer the real one than the gap without."], "caution": "Some of these results are doubtful; see the notes after them.", "values": {"refractive_index_at_long_wavelengths": 3.79, "electronic_permittivity": 14.4, "refractive_index_at_589_nm": 4.48, "refractive_index_at_589_nm_by_polarisation": {"across c": 4.84, "along c": 3.8}, "birefringence_at_long_wavelengths": 0.771, "birefringence_at_589_nm": 1.037, "abbe_number": null, "onset_of_direct_absorption_at_1_per_μm_eV": 1.39, "onset_above_band_gap_eV": 0.79, "onset_of_direct_absorption_at_10_per_μm_eV": 1.7, "direct_absorption_at_589_nm_per_μm": 29, "efficiency_of_an_ideal_solar_cell_0.5_μm_thick_by_direct_absorption_percent": 10.0}, "structure": {"cell": {"a": 3.474, "c": 27.931}, "sites": [["W", "1a", 0, 0, 0], ["W", "1a", 0, 0, 0.4999], ["W", "1b", "1/3", "2/3", 0.7432], ["Mo", "1b", "1/3", "2/3", 0.2566], ["Te", "1a", 0, 0, 0.1914], ["Te", "1a", 0, 0, 0.3217], ["Te", "1a", 0, 0, 0.6779], ["Te", "1a", 0, 0, 0.8086], ["Te", "1b", "1/3", "2/3", 0.0654], ["Te", "1b", "1/3", "2/3", 0.9346], ["Se", "1b", "1/3", "2/3", 0.4423], ["Se", "1b", "1/3", "2/3", 0.5575]], "relaxed_in": "r²SCAN+rVV10", "starting_structure": "a calculated one from the Alexandria database"}, "ground_state": {"method": "r²SCAN+rVV10", "program": "dft", "energy_above_hull_meV_per_atom": 42, "magnetic_order": "none"}, "notes_on_the_results": {"notes": ["Spin–orbit coupling takes much of HSE06's gap, so this spectrum, which lacks it, may be far from the real one.", "Every transition is moved up by 0.23 eV, which makes the least direct gap 0.60 eV, as in HSE06. That is also its band gap.", "The transition across r²SCAN+rVV10's least direct gap, at K, is forbidden or nearly so: its Kane energy 2|p|²/m is under 0.01 eV. The first transition at that point whose mean Kane energy is 1 eV or more lies 0.80 eV higher.", "Direct absorption that is under 1 per μm, but can still matter in a thick piece, begins at the least direct gap of 0.60 eV.", "Some polarisation reaches 1 per μm at 1.39 eV, and at 1.70 eV all of them do, a spread of 0.32 eV. By axis, it is first reached at 1.39 eV across c and 1.70 eV along c.", "Up to 8 eV, the mean ε₂, smoothed by 0.1 eV, has peaks of 15 at 2.7 eV and 17 at 4.3 eV.", "Light of 589 nm lies above the direct gap, so the index there is the real part of a complex one, which we haven't tested and which can change fast with the wavelength. The mean index doesn't rise from 656 nm to 486, where it is 4.68 and 4.41, so it has no Abbe number.", "Sunlight (AM1.5G) offers 62.2 mA/cm² above the band gap of 0.60 eV, of which a film 500 nm thick on a mirror, with no reflection at its front, absorbs 34.1. With only the radiative loss of a perfect absorber with that gap, a film's efficiency would be 10.0%.", "Spin–orbit coupling, which is left out, narrows the least direct gap by 0.29 eV, and may move the onsets by as much. A solar cell's efficiency could be far from this one.", "Spin–orbit coupling may invert these bands, which would make this spectrum's edge false.", "The onsets share the error of HSE06's gap. In our tests on 27 semiconductors to which it gave under 1 eV, HSE06 missed the measured gap by 0.2 eV on average.", "The remaining notes are on the crystal's structure and ground state.", "In r²SCAN+rVV10, a gap as narrow as this crystal's is often half the real one, or less."]}, "run_times": {"this_property": ["HSE06 single point with band energies (12 atoms, 64 k-points, bands at 5 k-points): 73 s on 16 vCPUs (AMD EPYC).", "HSE06 single point (12 atoms, 64 k-points): 39 s on 16 vCPUs (AMD EPYC).", "r²SCAN+rVV10 single point with independent-particle optics (12 atoms, 144 k-points, 166 bands, k·p interpolation between the k-points): 1.7 min on 4 vCPUs (AMD EPYC).", "r²SCAN+rVV10 single point with independent-particle optics (12 atoms, 144 k-points, 1 k-point for the optics, 36 empty bands): 89 s on 4 vCPUs (AMD EPYC).", "Together these used 43 vCPU-minutes."]}}